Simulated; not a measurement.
{"formula": "Sr3Sc2O6", "space_group": "I4/mmm", "property": "phonon spectrum", "method": {"name": "harmonic phonons by finite displacements in r²SCAN", "program": "Our DFT code for the forces and phonopy 4.13 for the interpolation, with our own scripts for the force constants and sums", "known_error": "In our tests of r²SCAN, 11 of 136 crystals with a measured structure had an imaginary mode, and in 7 crystals whose lowest mode was at 20i to 73i cm⁻¹, VASP's lay within 9 cm⁻¹ of it."}, "notes": ["The force constants are from frozen waves at 10 distinct wavevectors, on a superlattice that is at least 11 Å across.", "The LO–TO splitting is from Born charges and ε∞ found by perturbation theory in our DFT code with r²SCAN.", "The optical frequencies at Γ are without the shift of the longitudinal modes.", "The zone's boundary is listed only where a wave doubles the cell.", "The dispersion's lines are in the reciprocal axes of the conventional cell, and run from Γ up to the wave that doubles the primitive cell. A point with * is interpolated, which is least sure for the lowest branches, and can make a real mode imaginary. At ζ = 0 the longitudinal modes have their shift for that direction.", "A negative frequency is an imaginary one.", "Wavevectors q are in the reciprocal axes of the conventional cell.", "The remaining notes are on the crystal's structure and ground state.", "The gap in r²SCAN is typically 20 to 30% too narrow, by our tests."], "caution": "Some of these results are doubtful; see the notes after them.", "values": {"has_imaginary_modes": true, "most_imaginary_frequency_cm-1": -70, "most_imaginary_at": "q = (1/2, 1/2, 0)", "highest_frequency_cm-1": 732, "optical_frequencies_at_gamma_cm-1": [69, 69, 80, 80, 130, 130, 139, 139, 158, 173, 182, 196, 205, 215, 215, 232, 232, 253, 314, 314, 320, 320, 400, 440, 528, 528, 532, 532, 643, 681], "highest_longitudinal_frequency_at_gamma_cm-1": 732, "frequencies_at_zone_boundary_cm-1": {"q = (1/2, 1/2, 0)": [-70, -38, 61, 66, 91, 107, 118, 134, 135, 148, 148, 150, 155, 161, 182, 260, 269, 277, 295, 299, 317, 395, 399, 415, 417, 437, 471, 475, 480, 591, 592, 715, 723], "q = (1/2, 0, 1/2)": [15, 87, 87, 91, 110, 115, 123, 130, 152, 152, 156, 167, 184, 197, 202, 253, 256, 294, 301, 311, 325, 326, 337, 347, 360, 444, 490, 509, 516, 589, 589, 673, 689], "q = (0, 0, 1)": [50, 50, 51, 51, 87, 87, 96, 98, 98, 113, 167, 167, 172, 180, 206, 206, 234, 234, 240, 243, 254, 315, 315, 320, 320, 447, 451, 528, 528, 532, 532, 681, 732]}, "dispersion_cm-1": {"(ζ, 0, 0)": {"ζ = 0": [0, 0, 0, 69, 69, 80, 111, 130, 130, 139, 158, 163, 173, 182, 196, 205, 215, 223, 232, 232, 253, 314, 320, 320, 400, 413, 440, 528, 528, 532, 643, 680, 681], "ζ = 1/2": [17, 87, 87, 89, 109, 112, 130, 133, 152, 156, 157, 157, 179, 201, 204, 253, 256, 294, 301, 311, 325, 326, 337, 346, 362, 444, 490, 509, 516, 588, 590, 673, 689], "ζ = 2/3*": [-33, 79, 81, 86, 105, 106, 119, 133, 139, 157, 165, 167, 178, 188, 202, 241, 254, 265, 282, 295, 311, 322, 331, 341, 393, 424, 460, 518, 521, 568, 612, 661, 709], "ζ = 1": [50, 50, 51, 51, 87, 87, 96, 98, 98, 113, 167, 167, 172, 180, 206, 206, 234, 234, 240, 243, 254, 315, 315, 320, 320, 447, 451, 528, 528, 532, 532, 681, 732]}, "(ζ, ζ, 0)": {"ζ = 0": [0, 0, 0, 69, 69, 80, 111, 130, 130, 139, 158, 163, 173, 182, 196, 205, 215, 223, 232, 232, 253, 314, 320, 320, 400, 413, 440, 528, 528, 532, 643, 680, 681], "ζ = 1/4": [53, 72, 73, 83, 87, 96, 103, 118, 122, 138, 143, 159, 206, 213, 216, 225, 243, 264, 280, 311, 317, 338, 346, 353, 378, 413, 469, 502, 506, 574, 621, 694, 714], "ζ = 1/2": [-70, -38, 61, 66, 91, 107, 118, 134, 135, 148, 148, 150, 155, 161, 182, 260, 269, 277, 295, 299, 317, 395, 399, 415, 417, 437, 471, 475, 480, 591, 592, 715, 723]}, "(0, 0, ζ)": {"ζ = 0": [0, 0, 0, 69, 69, 80, 80, 130, 130, 139, 139, 173, 178, 182, 205, 215, 215, 232, 232, 253, 254, 314, 314, 320, 320, 440, 458, 528, 528, 532, 532, 681, 732], "ζ = 1/2": [27, 27, 53, 64, 64, 82, 82, 111, 111, 150, 157, 157, 172, 181, 211, 211, 223, 233, 233, 251, 253, 315, 315, 320, 320, 442, 455, 528, 528, 532, 532, 681, 732], "ζ = 1": [50, 50, 51, 51, 87, 87, 96, 98, 98, 113, 167, 167, 172, 180, 206, 206, 234, 234, 240, 243, 254, 315, 315, 320, 320, 447, 451, 528, 528, 532, 532, 681, 732]}}, "density_of_states": {"bin_width_cm-1": 40, "percent_of_modes": [1, 7, 13, 11, 8, 8, 7, 7, 8, 5, 3, 3, 5, 2, 3, 2, 2, 4, 1], "percent_imaginary": 1.1}, "mean_frequency_cm-1": null, "zero_point_energy_meV_per_atom": null, "vibrational_entropy_J_per_K_mol_atoms": null, "isochoric_heat_capacity_J_per_K_mol_atoms": null}, "structure": {"cell": {"a": 4.056, "c": 20.066}, "sites": [["Sr", "2a", 0, 0, 0], ["Sr", "4e", 0, 0, 0.1811], ["Sc", "4e", 0, 0, 0.3986], ["O", "4e", 0, 0, 0.3013], ["O", "8g", 0, 0.5, 0.0826]], "relaxed_in": "r²SCAN", "starting_structure": "a calculated one, made by putting other elements into a structure from the Materials Project or the Crystallography Open Database and relaxing it with the learned potential PET-OMat"}, "ground_state": {"method": "r²SCAN", "program": "our DFT code", "energy_above_hull_meV_per_atom": 35, "magnetic_order": "none"}, "notes_on_the_results": {"notes": ["There are imaginary modes at 3 of the 10 wavevectors that were calculated. The lowest calculated mode is 70i cm⁻¹ at q = (1/2, 1/2, 0). It has 81% of its kinetic energy on O and 18% on Sr. O moves furthest. So the crystal would distort at 0 K, unless zero-point motion prevents it. Heat can make such a structure stable, which harmonic phonons can't show.", "The sums over the modes don't count as values, since they need every mode to be real. With every imaginary mode, which is 1.1% of all, taken as a real one of the same size, the sums over the zone give a mean frequency of 285 cm⁻¹, a zero-point energy of 53.1 meV per atom, and at 298 K an entropy of 25.6 and a heat capacity of 20.7 J/(K·mol of atoms)."]}, "run_times": {"this_property": ["Our DFT code, r²SCAN single point (11 atoms, 256 k-points): 16 s on 4 vCPUs (AMD EPYC).", "Our DFT code, r²SCAN single point, 68 runs: from 11 s (11 atoms, 256 k-points) to 80 s (44 atoms, 64 k-points) on 16 vCPUs (AMD EPYC), summing to 46 min.", "Our DFT code, r²SCAN DFPT permittivity and Born charges with their ground state (11 atoms, 64 k-points, further k-points of its own for the field's response): 16 s on 4 vCPUs (AMD EPYC).", "phonopy, phonon spectrum and thermal properties from given force constants (11 atoms): 3 s on 4 vCPUs (AMD EPYC).", "phonopy, phonon density of states from given force constants (11 atoms): 3 s on 4 vCPUs (AMD EPYC).", "phonopy, phonon dispersion from given force constants (11 atoms): 2 s on 4 vCPUs (AMD EPYC).", "Together these used 12 vCPU-hours."]}}